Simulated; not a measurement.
{"formula": "CaMg2(SO4)3", "space_group": "P6_3/m", "property": "surface energy and band edges", "of": {"face": "(1 0 -1 2)", "termination": "Mg, with half a plane of O at 0.26 Å, half a plane of O at 0.45 Å, 2 O (out of SO2) at 0.74 Å, S (out of SO2) at 0.97 Å, Mg at 1.10 Å, half a plane of O at 1.23 Å, O at 1.39 Å, half a plane of O at 1.53 Å, O at 1.63 Å and S at 1.95 Å beneath it as cut"}, "method": {"name": "r²SCAN on a slab", "program": "dft"}, "notes": ["The cut isn't flat, but goes round some atoms.", "The cut breaks 8.9 Mg–O (2.14 Å) and 4.5 Ca–O (2.40 Å) bonds per nm², for the two new faces together.", "The slab is bare and stoichiometric. A learned potential (PET-OMat) chose its cut and starting positions, from which r²SCAN relaxed it, with its middle held.", "The remaining notes are on the crystal's structure and ground state.", "The gap in r²SCAN is typically 20 to 30% too narrow, by our tests."], "caution": "Some of these results are doubtful; see the notes after them.", "structure": {"cell": {"a": 8.323, "c": 7.381}, "sites": [["Ca", "2b", 0, 0, 0], ["Mg", "4f", "1/3", "2/3", 0.0484], ["S", "6h", 0.3624, 0.033, 0.25], ["O", "6h", 0.0441, 0.203, 0.25], ["O", "6h", 0.1254, 0.5235, 0.25], ["O", "12i", 0.1442, 0.7052, 0.5854]], "relaxed_in": "r²SCAN", "starting_structure": "a calculated one from the Materials Project", "slab": {"atoms": 216, "thickness_A": 19.7, "surface_cell": {"a": 8.32, "b": 16.2, "gamma": 90.0}}}, "values": {"surface_energy_J_per_m2": null, "ionisation_energy_eV": null, "electron_affinity_eV": null}, "ground_state": {"method": "r²SCAN", "program": "dft", "energy_above_hull_meV_per_atom": 6, "magnetic_order": "none"}, "notes_on_the_results": {"notes": ["More than 3.5 Å below the face, neighbouring atoms move 0.5 Å against each other as the slab relaxes, so it may no longer be a piece of this crystal. So its figures are unreliable, and none is given as a value."], "on_the_method": {"known_error": "None applies, since it gives no value."}}, "run_times": {"this_property": ["The learned potential PET-OMat, first guess at the structure, which DFT may not use (36 atoms): 12 s on 4 vCPUs (AMD EPYC).", "The learned potential PET-OMat, screening and relaxations of candidate slabs, 5 runs: from 5.0 min (at most 128 atoms, 1 face) to 19 min (at most 200 atoms, 8 faces) on 16 vCPUs (AMD EPYC), summing to 51 min.", "r²SCAN relaxation in a fixed cell, 8 runs (cell with vacuum): from 35 s (72 atoms, 6 k-points, 8 steps) to 3.5 min (180 atoms, 6 k-points, 6 steps) on 16 vCPUs (AMD EPYC), summing to 13 min.", "r²SCAN single point, 12 runs: from 18 s (72 atoms, 9 k-points, cell with vacuum) to 7.6 min (144 atoms, 35 k-points, cell with vacuum) on 16 vCPUs (AMD EPYC), summing to 21 min.", "r²SCAN single point, 4 runs (36 atoms): from 16 s (36 k-points) to 40 s (48 k-points) on 4 vCPUs (AMD EPYC), summing to 1.8 min.", "r²SCAN single point with band energies, 4 runs (cell with vacuum): from 75 s (108 atoms, 9 k-points, bands at 16 k-points) to 7.1 min (216 atoms, 6 k-points, bands at 17 k-points) on 16 vCPUs (AMD EPYC), summing to 18 min.", "r²SCAN single point with band energies (36 atoms, 3×3×3 k-mesh, bands at 1 k-point): 17 s on 4 vCPUs (AMD EPYC).", "HSE06 single point with band energies (36 atoms, 3×3×3 k-mesh, bands at 1 k-point): 39 s on 16 vCPUs (AMD EPYC).", "HSE06 single point (108 atoms, 2 k-points, cell with vacuum): 94 s on 16 vCPUs (AMD EPYC).", "Together these used 28 vCPU-hours.", "These runs were for 5 cuts of its faces together."]}}